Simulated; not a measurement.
{"formula": "SrZn3Ge2", "space_group": "C2/m", "property": "relaxed structure and formation energy", "method": {"name": "r²SCAN", "program": "dft", "known_error": "On alloys and other crystals with few anions or none in our tests, it missed measured formation enthalpies by 0.05 eV per atom and volumes by 1.5% on average. Its competing phases and elements may have used any of our builds. Put on one zero, their energies agreed within 0.13 meV per atom in nine of ten, but about one magnetic run in fifty ended in another state."}, "notes": ["A learned potential took the relaxation's first steps, and DFT finished it. No distortion of lower symmetry was looked for, except any that an order of spins or orbitals brings, so the crystal may be unstable against one.", "The hull is built from a list of measured and predicted phases of these elements, in the same method. Most of those were relaxed by a learned potential and then loosely by DFT, which in a few left the potential's cell as it was.", "The states at the Fermi level are averaged over about 0.1 eV.", "A label such as Zn1 counts that element's sites, in the structure's order.", "The formation energy is relative to fcc Sr (ferromagnetic in r²SCAN, unlike the real metal; the moments lower that metal by about 8 meV per Sr atom), hcp Zn and diamond Ge.", "Our list of phases has no other structure of this formula, so none was compared."], "structure": {"cell": {"a": 16.233, "b": 4.157, "c": 7.667, "beta": 113.79}, "sites": [["Sr", "4i", 0.1459, 0, 0.0618], ["Zn", "4i", 0.0447, 0, 0.3924], ["Zn", "4i", 0.3193, 0, 0.5574], ["Zn", "4i", 0.406, 0, 0.3337], ["Ge", "4i", 0.1995, 0, 0.6883], ["Ge", "4i", 0.4849, 0, 0.82]], "relaxed_in": "r²SCAN", "before_relaxation": {"source": "a calculated one from the Alexandria database", "space_group": "C2/m", "cell": {"a": 16.477, "b": 4.223, "c": 7.734, "beta": 114.39}, "sites": [["Sr", "4i", 0.1456, 0, 0.0623], ["Zn", "4i", 0.0447, 0, 0.3929], ["Zn", "4i", 0.3178, 0, 0.5561], ["Zn", "4i", 0.4044, 0, 0.3291], ["Ge", "4i", 0.1996, 0, 0.6917], ["Ge", "4i", 0.4845, 0, 0.8205]]}}, "values": {"formation_energy_eV_per_atom": -0.289, "energy_above_hull_meV_per_atom": 76, "cohesive_energy_eV_per_atom": 2.62, "band_gap_eV": 0.0, "states_at_fermi_level_per_eV_per_atom": 0.18, "unenhanced_sommerfeld_coefficient_mJ_per_K2_per_mol_of_atoms": 0.42, "density_g_per_cm3": 6.02, "volume_Å3_per_atom": 19.72, "magnetic_order": "none", "dimensions_of_bonding": 3, "is_polar": false, "nearest_neighbours_Å": {"Zn–Ge": 2.49, "Sr–Ge": 3.23}, "neighbours": {"Sr": "7 Ge at 3.23 to 3.35 Å and 7 Zn at 3.44 to 3.71 Å", "Zn1": "3 Ge (2 at 2.56 and 1 at 2.62 Å), 7 Zn at 2.60 to 2.96 Å and 2 Sr at 3.53 and 3.61 Å", "Zn2": "4 Ge (1 at 2.52, 1 at 2.63 and 2 at 2.74 Å), 5 Zn (1 at 2.62, 2 at 2.93 and 2 at 2.94 Å) and 2 Sr at 3.44 Å", "Zn3": "3 Ge (1 at 2.49 and 2 at 2.65 Å), 6 Zn at 2.62 to 3.09 Å and 2 Sr at 3.49 Å [1 more Ge at 3.42 Å]", "Ge1": "6 Zn at 2.52 to 2.74 Å and 3 Sr (2 at 3.23 and 1 at 3.31 Å)", "Ge2": "4 Zn (1 at 2.49, 2 at 2.56 and 1 at 2.63 Å), 1 Ge at 2.60 Å and 4 Sr (2 at 3.27 and 2 at 3.35 Å)"}, "lowest_mixture_of_other_formulas": [{"formula": "SrZn2Ge2", "space_group": "P4/nmm", "share_of_atoms": 0.756, "formation_energy_eV_per_atom": -0.422, "structure_is_by_analogy": true}, {"formula": "Sr4Zn51", "space_group": "R-3", "share_of_atoms": 0.213, "formation_energy_eV_per_atom": -0.219, "structure_is_from": "the Materials Project"}, {"formula": "Ge", "share_of_atoms": 0.031}], "energy_above_that_mixture_meV_per_atom": 76}, "notes_on_the_results": {"notes": ["No lower state came from starting with parallel spins.", "Its electrons could fill whole bands, but these overlap the next by at least 0.96 eV."]}, "run_times": {"relaxation_and_ground_state": ["The learned potential PET-MAD, first guess at the structure, which DFT may not use (12 atoms): 10 s on 4 vCPUs (AMD EPYC).", "r²SCAN single point, 2 runs (12 atoms): 15 s (160 k-points, light settings) and 30 s (48 k-points, spin-polarised) on 4 vCPUs.", "r²SCAN single point, 3 runs (12 atoms): from 8 s (160 k-points, spin-polarised, light settings) to 11 s (384 k-points) on 16 vCPUs (AMD EPYC), summing to 28 s.", "r²SCAN relaxation (12 atoms, 160 k-points, 7 steps): 19 s on 16 vCPUs (AMD EPYC).", "r²SCAN single point with band energies (12 atoms, 200 k-points, bands at 282 k-points): 15 s on 16 vCPUs (AMD EPYC).", "Together these used 20 vCPU-minutes."]}}